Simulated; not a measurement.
{"step": "SiH3Cl* → SiH3* + Cl*", "face": "ZrSi₂(021)", "about": "Part of a network of reactions for the thermal atomic layer deposition of ZrSi2 on itself. The slab was cut from the crystal at rev-vdW-DF2's lattice (a = 3.698, b = 14.789, c = 3.674 Å), and is 8.9 Å thick, with its lowest 56% of atoms held and Si outermost. In rev-vdW-DF2 it had the lowest surface energy, by only 2.8%, of 36 endings of 9 low-index faces that aren't polar, each in its smallest cell, at chemical potentials midway between those of the film's equilibria with its two neighbouring solids. In rev-vdW-DF2's tests of this slab with Cl, CO and an adatom, a finer k-mesh than the energies' moved an energy of adsorption by up to 0.02 eV (1.3%), a wider cell (where the site was the same) by 0.03 eV (2.3%), and more held layers by 0.10 eV (7.1%), where the percentages are of those energies' mean size. By rev-vdW-DF2's static energies this ending would take up more Si even at the film's Si-poor limit, so a lone fragment here binds to a face that would probably be partly covered.", "method": "Plane-wave PAW DFT in our DFT code. rev-vdW-DF2 made the structures and vibrations, from starts that learned potentials proposed, and r²SCAN+rVV10, optB88-vdW and RPBE are single points on those structures. optB88-vdW is close kin to rev-vdW-DF2, so their agreement shows little, and RPBE has no dispersion, so it binds large fragments too weakly. A star marks what is adsorbed. Each fragment is alone in its cell on a clean face, where a film that grows is crowded and rough. Energies are electronic, with no zero-point energy unless they say so. The slab is Zr18Si36, with its lowest 30 atoms held, in a cell of 0.92 nm² by 25 Å, with a dipole correction. Its k-mesh is 2×2 shifted for structures and 3×3 for energies, which are extrapolated from a Gaussian smearing of 0.2 eV. Each energy had a search for lower electronic states. rev-vdW-DF2's also tested for a magnet, and the other methods have spin only where it found one. Wavenumbers are with the slab held still, so by the reduced mass the stretch of a bond to one of its atoms is too low, by up to about half where that atom is much the lighter. Reactants and products are each at their lowest found, and apart, from runs that aren't among those timed here. For a metal complex that any cycle doses, a whole silane, H2, O2, O3 and N2O, that is only among the forms in which it lands from the gas. Free molecules and solids were relaxed in rev-vdW-DF2 too, in cells and meshes of their own, and each method has one cutoff for them and the slab. Atoms count as bonded within 1.22 times the sum of their covalent radii plus 0.1 Å, and hollows of different stacking aren't told apart.", "search": "The learned potential PET-MAD began 18 scans and 40 guesses with the bonds half made, and refined the lowest, which it also tried at 24 other places. Another learned potential climbed from 32 copies of the lowest tops. DFT tried 4 of the lowest paths, and a lower one may exist. Moves between sites and conformers are taken to be faster than the step. One calculator jumped between all these structures, which is the likely cause of any warning on its trajectory's energy.", "known_errors": ["Against 15 barriers of small molecules on Ru, Rh, Ir and NiAl, derived from measurements (three are those of functionals that match molecular beams, one of them RPBE), the mean absolute error was 0.41 eV (46% of the mean size) in rev-vdW-DF2, 0.50 (55%) in r²SCAN+rVV10, 0.35 (39%) in optB88-vdW and 0.16 (18%) in RPBE. On average rev-vdW-DF2 put the 7 from the gas 0.56 eV (77%) too low, the 5 splittings on the surface 0.29 eV (31%) too low and the 3 recombinations 0.28 eV (22%) too high. In rev-vdW-DF2, 29 differences between them of over 0.2 eV (0.87 on average) were 58% off, and 86% had the right sign. So rev-vdW-DF2 missed our pass mark (0.2 eV and 25%, with differences under 50% off and 85% right in sign). RPBE met it. Trends between faces are barely tested. No measured case had a halogen, a precursor or a large ligand, or was on Mo or a silicide.", "A random 162 steps were searched again on PET-MAD alone, about three times as hard and from another seed. In rev-vdW-DF2 its top was over 0.1 eV lower (about 14% of a typical barrier) in 24, and that much higher in 11. Only 10 of the lower ones were converged saddles that lead to the products, and those were at most 0.5 eV lower.", "As a test of the program alone, VASP made r²SCAN+rVV10 single points on the same structures for 1099 steps of smaller fragments without spin. Its barriers differed from our DFT code's by a mean 0.004 eV (0.6% of their mean size), and by at most 0.03."], "outcome": "The top is a saddle that was converged on DFT's forces, with a negative curvature along its mode. DFT relaxations from its two sides gave the structures before and after it. Those could stop at 0.05 eV/Å, so either may be a shelf and no true minimum. It's the highest point of a path of several stages, not all of which DFT followed. The reactants are still whole on both sides of this saddle, so it only changes how they're bound. A further search went on from there towards the products, and its top lies 0.17 eV lower in rev-vdW-DF2.", "top_above_the_reactants_eV": {"rev-vdW-DF2": 0.14, "r²SCAN+rVV10": 0.15, "optB88-vdW": 0.17, "RPBE": 0.21, "range": "0.07 eV, 42% of their mean size (0.03 eV without RPBE)"}, "top_above_the_free_molecule_eV": {"rev-vdW-DF2": -0.36, "r²SCAN+rVV10": -0.35, "optB88-vdW": -0.35, "RPBE": 0.26, "range": "0.62 eV, 188% of their mean size (0.01 eV without RPBE)", "signs": "differ, but only by RPBE's"}, "reaction_energy_eV": {"rev-vdW-DF2": -1.56, "r²SCAN+rVV10": -1.72, "optB88-vdW": -1.49, "RPBE": -1.26, "range": "0.46 eV, 31% of their mean size (0.23 eV without RPBE)", "signs": "agree"}, "rates": {"about": "By transition-state theory, at kT/h over the highest in free energy of the top and the two sides, with no tunnelling, diffusion or count of equivalent paths. Where two fragments meet, a constant is per site, and is to be multiplied by both coverages. The adsorbate's atoms vibrate harmonically on a rigid slab, with imaginary modes and those under 50 cm⁻¹ raised to that, which understates the entropy of what is loosely bound.", "°C": [200, 300, 400], "forward": {"rev-vdW-DF2_zero_point_change_to_the_top_eV": -0.02, "rev-vdW-DF2_prefactor_over_the_top_at_300_°C_per_s": "1.0e+12", "log10_rate_constant_per_s": {"rev-vdW-DF2": [10.7, 10.9, 11.1], "r²SCAN+rVV10": [10.6, 10.8, 11.0], "optB88-vdW": [10.4, 10.7, 10.9], "RPBE": [10.0, 10.3, 10.6], "range": [0.7, 0.6, 0.5], "range_without_RPBE": [0.3, 0.2, 0.2]}}, "backward": {"rev-vdW-DF2_zero_point_change_to_the_top_eV": 0.0, "rev-vdW-DF2_prefactor_over_the_top_at_300_°C_per_s": "8.2e+12", "log10_rate_constant_per_s": {"rev-vdW-DF2": [-5.2, -2.0, 0.2], "r²SCAN+rVV10": [-7.1, -3.6, -1.1], "optB88-vdW": [-4.7, -1.6, 0.5], "RPBE": [-2.7, 0.0, 1.9], "range": [4.4, 3.6, 3.0], "range_without_RPBE": [2.4, 2.0, 1.6]}}, "from_the_gas": {"about": "Of an ideal gas that is trapped at every collision, and then either leaves or takes this step, on 15 sites a nm².", "collisions_per_site_and_s_at_10_Pa": [9900.0, 9000.0, 8300.0], "log10_chance_per_collision": {"rev-vdW-DF2": [-0.5, -0.9, -1.2], "r²SCAN+rVV10": [-0.6, -1.0, -1.3], "optB88-vdW": [-0.6, -1.0, -1.3], "RPBE": [-7.0, -6.3, -5.8], "range": [6.5, 5.4, 4.6], "range_without_RPBE": [0.1, 0.1, 0.1]}}}, "in_rev-vdW-DF2": {"apart": {"SiH3Cl*": "Si to 1 Zr; H to 1 Zr", "Cl*": "Cl to 1 Si and 1 Zr", "SiH3*": "Si to 1 Si and 1 Zr; H to 1 Zr"}, "along_the_path": {"before": {"eV_against_the_top_on_the_structures_mesh": -0.06, "parting_Si1–Cl5_Å": 2.07, "bonded": "Si to 1 Zr; H to 1 Zr"}, "top": {"eV_against_the_top_on_the_structures_mesh": 0.0, "parting_Si1–Cl5_Å": 2.08, "bonded": "Si to 1 Zr; H to 1 Zr"}, "after": {"eV_against_the_top_on_the_structures_mesh": -0.21, "parting_Si1–Cl5_Å": 2.16, "bonded": "Si to 1 Si and 2 Zr; H to 1 Zr (×2)"}}, "at_the_top": {"bonds_to_the_slab_Å": {"Si1–Zr(s)": [3.26], "H4–Zr(s)": [2.15]}, "own_bonds_Å": {"Si1–H2": 1.51, "Si1–H3": 1.49, "Si1–H4": 1.53, "Si1–Cl5": 2.08}, "bader_charge_e": -0.15, "bader_charges_e": {"Si1": 2.58, "H2": -0.66, "H3": -0.63, "H4": -0.69, "Cl5": -0.75}, "work_function_eV": {"clean": 4.95, "with_it": 4.97}, "d_band_centre_of_the_bonded_atoms_when_clean_eV": 1.3, "largest_move_of_a_slab_atom_Å": 0.12, "wavenumbers_cm-1": "34i 33 63 140 164 308 479 642 702 783 810 980 1930 1963 2171", "structure_Å": "Si1 0.00 0.00 1.91; H2 1.14 0.69 1.21; H3 -0.89 0.93 2.65; H4 -0.85 -0.99 1.13; Cl5 0.91 -1.28 3.28; Zr(s) -1.05 -0.98 -1.01"}}, "notes": ["SiH3Cl* is taken as it lands from the gas, with no full bond from its Si to the slab. A form with one may be much lower, and may be the one in which it lands on another face."], "run_times": ["a search for a fragment's poses with the learned potential PET-MAD (59 atoms): 170 s on 16 vCPUs (Intel Xeon).", "a search for a step's saddles with the learned potential PET-MAD, 2 runs (59 atoms): 614 to 623 s each on 16 vCPUs (AMD EPYC, Intel Xeon).", "rev-vdW-DF2 search for a saddle and its ends in our DFT code, with the learned potential PET-MAD choosing the steps, 3 runs (59 atoms): 218 to 511 s each on 16 vCPUs (AMD EPYC, Intel Xeon).", "rev-vdW-DF2 relaxation of a slab in our DFT code (54 atoms): 18 s on 16 vCPUs (AMD EPYC).", "rev-vdW-DF2 single point on a slab in our DFT code, with a search for lower electronic states, 3 runs (54 to 59 atoms): 11 to 198 s each on 16 vCPUs (AMD EPYC).", "r²SCAN+rVV10 single point on a slab in our DFT code, with a search for lower electronic states, 2 runs (54 to 59 atoms): 105 to 191 s each on 16 vCPUs (Intel Xeon).", "optB88-vdW single point on a slab in our DFT code, with a search for lower electronic states, 2 runs (54 to 59 atoms): 22 to 50 s each on 16 vCPUs (AMD EPYC, Intel Xeon).", "RPBE single point on a slab in our DFT code, with a search for lower electronic states, 2 runs (54 to 59 atoms): 16 to 26 s each on 16 vCPUs (AMD EPYC, Intel Xeon).", "searches for saddles and their ends with a learned potential, and not DFT (59 atoms): 24 s on one shared H100.", "rev-vdW-DF2 force constants of an adsorbate by finite differences in our DFT code (59 atoms): 270 s on 16 vCPUs (Intel Xeon)."]}